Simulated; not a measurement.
{"formula": "HfNb2", "space_group": "Fd-3m", "property": "relaxed structure and formation energy", "method": {"name": "r²SCAN", "program": "dft", "known_error": "On alloys and other crystals with few anions or none in our tests, it missed measured formation enthalpies by 0.05 eV per atom and volumes by 1.5% on average. Its competing phases and elements may have used any of our builds. Put on one zero, their energies agreed within 0.13 meV per atom in nine of ten, but about one magnetic run in fifty ended in another state."}, "notes": ["A learned potential took the relaxation's first steps, and DFT finished it. No distortion of lower symmetry was looked for, except any that an order of spins or orbitals brings, so the crystal may be unstable against one.", "The values with spin–orbit coupling rest on a further run, with no atom moved. All the others leave it out.", "The hull is built from a list of measured and predicted phases of these elements, in the same method. Most of those were relaxed by a learned potential and then loosely by DFT, which in a few left the potential's cell as it was.", "In our tests the cohesive energies of 22 transition metals missed by 0.4 eV per atom on average, and a compound carries its elements' errors in proportion.", "The states at the Fermi level are averaged over about 0.1 eV.", "The formation energy is relative to hcp Hf and bcc Nb."], "values": {"formation_energy_eV_per_atom": 0.055, "energy_above_hull_meV_per_atom": 55, "cohesive_energy_eV_per_atom": 6.35, "band_gap_eV": 0.0, "states_at_fermi_level_per_eV_per_atom": 1.93, "unenhanced_sommerfeld_coefficient_mJ_per_K2_per_mol_of_atoms": 4.56, "density_g_per_cm3": 10.19, "volume_Å3_per_atom": 19.8, "magnetic_order": "none", "formation_energy_with_spin_orbit_eV_per_atom": 0.053, "band_gap_with_spin_orbit_eV": 0.0, "states_at_fermi_level_with_spin_orbit_per_eV_per_atom": 1.94, "dimensions_of_bonding": 3, "is_polar": false, "nearest_neighbours_Å": {"Nb–Nb": 2.76, "Hf–Nb": 3.24}, "neighbours": {"Hf": "12 Nb at 3.24 Å and 4 Hf at 3.38 Å", "Nb": "6 Nb at 2.76 Å and 6 Hf at 3.24 Å [icosahedron]"}, "lowest_mixture_of_other_formulas": [{"formula": "Nb", "share_of_atoms": 0.667}, {"formula": "Hf", "share_of_atoms": 0.333}], "energy_above_that_mixture_meV_per_atom": 55}, "structure": {"origin_choice": 2, "cell": {"a": 7.803}, "sites": [["Hf", "8a", 0.125, 0.125, 0.125], ["Nb", "16d", 0.5, 0.5, 0.5]], "relaxed_in": "r²SCAN", "before_relaxation": {"source": "a calculated one, made by putting other elements into a structure from the Materials Project or the Crystallography Open Database and relaxing it with the learned potential PET-OMat", "space_group": "Fd-3m", "origin_choice": 2, "cell": {"a": 7.831}, "sites": [["Hf", "8a", 0.125, 0.125, 0.125], ["Nb", "16d", 0.5, 0.5, 0.5]]}}, "notes_on_the_results": {"notes": ["Another structure of this formula, one from OQMD in space group P6_3/mmc, lies 28 meV per atom below the crystal. That structure has a formation energy of 0.027 eV per atom and 19.7 Å³ per atom, and is listed with 12 atoms in its primitive cell. On its own mesh of k-points, that structure's gap is zero in r²SCAN.", "Weak moments appear on a coarse mesh of k-points, but not on the finest."]}, "run_times": {"relaxation_and_ground_state": ["r²SCAN single point, 13 runs: from 3 s (6 atoms, 7×7×7 k-mesh, light settings) to 35 s (12 atoms, 256 k-points, spin-polarised, light settings) on 4 vCPUs, summing to 3.5 min.", "r²SCAN single point, 4 runs (12 atoms, spin-polarised, light settings): from 8 s to 29 s (both of those: 256 k-points) on 16 vCPUs, summing to 71 s.", "r²SCAN single point (12 atoms, 216 k-points, spin-polarised, light settings): 4 s on one H100 GPU.", "r²SCAN relaxation (6 atoms, 7×7×7 k-mesh, spin-polarised, 4 steps): 5 s on 16 vCPUs (AMD EPYC).", "r²SCAN single point with band energies (6 atoms, 7×7×7 k-mesh, bands at 72 k-points): 10 s on 4 vCPUs (Intel Xeon 6975P-C).", "r²SCAN single point with density of states (6 atoms, 6×6×6 k-mesh, 12×12×12 k-mesh for the density of states): 4 s on 4 vCPUs (AMD EPYC 9R45).", "r²SCAN+SOC single point with density of states (6 atoms, 6×6×6 k-mesh, 12×12×12 k-mesh for the density of states): 15 s on 4 vCPUs (AMD EPYC 9R45).", "Together these used 36 vCPU-minutes and 4 s of an H100."]}}